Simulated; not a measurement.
{"formula": "NdNi2Si2", "space_group": "I4/mmm", "property": "optical response and colour of a metal", "method": {"name": "r²SCAN", "program": "our DFT code", "known_error": "In our tests on 21 metals, its reflectance near 633 nm missed the measured one by 4 percentage points in the median, but by 19 to 28 in copper, TiN and AuAl₂, and in an earlier test by 38 in VN."}, "notes": ["The spectrum is that of independent particles, without local fields or spin–orbit coupling. The free electrons' damping isn't calculated, but taken as 0.1 eV. The transitions between bands are smeared by 0.1 eV, and their lifetimes, which would smooth peaks and dips, are left out.", "A reflectance is a flat surface's at normal incidence, and the colour is that of its mirror reflection in daylight. They and ε are means over polarisations. The film is free-standing and has that mean ε, and the sunlight is AM1.5G. The sphere is far smaller than the wavelength, and a value for a range is a mean over photon energy. The dip is the lowest clear local minimum from 390 to 750 nm, and its place is only rough.", "The 4f electrons of Nd are held in the core, so every transition from or to them is missing.", "The lowest plasmon is taken as the first energy at which ε₁ rises through zero with an ε₂ under 2, or under 5 if that zero is sharp. The strongest peak of energy loss can lie far higher. Over 8 eV ε₁ often grazes zero, so the plasmon can be many eV wide, and another zero could have counted. Its energy hasn't been tested against measurement.", "The remaining notes are on the crystal's structure and ground state.", "Nd is calculated as trivalent, with its 4f electrons held in the core, so their moment and levels are left out. Its PAW file is pslibrary's, regenerated with an added f projector that was set by agreement with VASP."], "structure": {"cell": {"a": 4.035, "c": 9.584}, "sites": [["Nd", "2a", 0, 0, 0], ["Ni", "4d", 0, 0.5, 0.25], ["Si", "4e", 0, 0, 0.368]], "relaxed_in": "r²SCAN", "starting_structure": "a measured one from the Crystallography Open Database"}, "values": {"unscreened_plasma_energy_of_free_electrons_eV": 4.95, "least_unscreened_plasma_energy_over_polarisations_eV": 4.53, "polarisation_of_plasmon_and_onset": "along c", "lowest_plasmon_eV": 16.28, "interband_onset_eV": null, "reflectance_percent": {"450 nm": 38, "550 nm": 32, "633 nm": 44, "650 nm": 46}, "permittivity_at_633_nm": {"ε1": -0.46, "ε2": 9.3}, "dip_in_reflectance": {"wavelength_nm": 540, "reflectance_percent": 32}, "interband_ε2": {"0.5 eV": 60, "0.75 eV": 33, "1 eV": 18, "1.25 eV": 14, "1.5 eV": 12, "2 eV": 8.7, "3 eV": 9.9, "5 eV": 8.8}, "plasmonic_quality_−ε1/ε2_at_633_nm": 0.05, "colour_CIELAB": {"L*": 66, "a*": 8, "b*": -3, "C*": 9}, "sunlight_absorbed_by_an_opaque_piece_percent": 45, "daylight_through_a_10_nm_film_percent": 45, "width_of_hyperbolic_range_eV": 0.0, "absorption_of_a_small_sphere_in_water_um2_per_um3": {"400 to 700 nm": 20, "700 to 1350 nm": 8.5}, "mean_interband_ε2_from_800_to_2500_nm": 25}, "ground_state": {"method": "r²SCAN", "program": "our DFT code", "energy_above_hull_meV_per_atom": 0, "magnetic_order_without_4f_moments": "none"}, "notes_on_the_results": {"notes": ["The free electrons' plasma energy is 4.95 eV (4.5 across c and 5.7 along c). The plasmon is given for light polarised along c, where the crystal conducts best. That polarisation's ε₁ first rises through zero at 2.09 eV, but with an ε₂ of 4.6 that is too damped to count as a plasmon. With such a loss a zero counts only if its width is under a fifth of its energy, and this one's width is 0.47 eV. The lowest zero that is sharp, or has little loss, is the plasmon at 16.28 eV.", "Up to 8 eV, the mean ε₂ of the transitions between bands has a local peak of 11 at 5.4 eV. For light polarised along c, the ε₂ of the transitions between bands is already over 1 at 0.3 eV, the lowest energy that is looked at, so no onset is given. A clear window, in which it stays under 1 just above the plasmon, is looked for only where the plasmon lies under 5 eV.", "At 633 nm, by axis, ε is 0.61 + 12i across c and −2.6 + 4.8i along c. Depending on the polarisation, it reflects 44% across c and 46% along c, a contrast of 2 points.", "Between 0.5 and 5 eV, a small sphere of it in water absorbs with its most prominent peak at 1.97 eV, where its cross-section for each volume is 25 μm² per μm³ and ε is −2.4 + 4.8i for the polarisation that absorbs most. By 5 eV that cross-section has risen further, to 39. The sphere's plasmon needs ε₁ near −3.5 and a small ε₂.", "From 1.78 eV to 2.09 eV, ε₁ is negative for one polarisation and positive for another, and that is the widest of several such stretches. But to count as hyperbolic it has to be larger in size than ε₂ in both, and no such range is 0.05 eV wide. Within that stretch it comes nearest at 1.88 eV, where ε is 0.95 + 11i across c and −4.1 + 5.0i along c."]}, "run_times": {"this_property": ["Our DFT code, r²SCAN single point with independent-particle optics (5 atoms, 864 k-points, 40 empty bands): 4.5 min on 4 vCPUs (AMD EPYC)."]}}